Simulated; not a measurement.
{"property": "core-level binding energies and their shifts (XPS)", "surface": "bare amorphous InGaZnO₄", "species": "N2O (nitrous oxide), adsorbed whole. 1 of its N is bonded to 1 Zn of the surface.", "structure_from": "r²SCAN+rVV10 in our DFT code relaxed it, after a search with a learned potential. It's the lowest structure found in which the adsorbate stays whole, and its reactions, which may lead lower, weren't searched for. In that functional it lies at -0.63 eV from the clean slab and the free adsorbate.", "series": ["Core levels after adsorption of oxidants on bare amorphous InGaZnO₄, changing the oxidant"], "slab": "The slab was cut from a glass that the learned potential PET-MAD-S 1.6 quenched from the melt, and that r²SCAN+rVV10 relaxed to zero stress. Its lower part is held, and carries three split water molecules. That potential placed the water, and annealed the slab, and r²SCAN+rVV10 then chose among several forms. Here its cell has 52 O, 12 Zn, 12 In, 12 Ga, 6 H and 2 N in all, on 1.16 nm², which makes 0.86 of the added species per nm². This is one patch of 1.2 nm² of one glass, whose sites differ from each other and from other patches'.", "definition": "A binding energy is the energy that takes one electron out of that atom's core shell, with the other electrons relaxed and the nuclei held, as in the main line of an X-ray photoelectron spectrum (XPS). It counts from the clean face's vacuum level, with the substrate's own lines held where they are on the clean face, as spectra are aligned in practice. A measured spectrum counts from the sample's Fermi level, and so lies several eV lower, so it's the distances between the lines here, the substrate's included, that compare with one. A shift is this line less the other, so that a positive one is a higher binding energy. Its initial-state part is the change in the depth of the shell's Kohn–Sham level without a hole, and its final-state part is the rest, which is negative where the hole is better screened. Satellites, multiplets and vibrations are left out.", "method": "Plane-wave PAW DFT in VASP 6.6.1, in r²SCAN, HSE06 and PBEsol, all on that one structure, with a cutoff of 450 eV, real-space projectors, Gaussian smearing of 0.05 eV, the Γ point, and the Coulomb kernel cut off across the vacuum. The PAW files are O, Zn, In_d, Ga_d, H and N_GW. Each energy is the difference of two self-consistent total energies, with and without the hole (ΔSCF). The hole is spherical and has no spin, and the rest of the core is frozen. The runs have no spin. The electron leaves the slab. Our own classical correction turns the thin slab, with a hole in every cell, into a thick solid with one hole. It treats the hole as a charge in a layered dielectric (after Komsa and Pasquarello, Phys. Rev. Lett. 110, 095505, 2013), whose permittivity is the slab's own answer to a field in r²SCAN. With a hole the bands' fillings are held, with few or no empty bands, so VASP's warnings of too few bands and of their order are expected. The energy is minimised until a step gains under 3 meV, or for at most 16 steps (twice, if those still gain over 30), in PBEsol from the ground state's orbitals, and then in each other functional from the last one's. That aims at the state which grows out of the ground state, though where the hole pulls an empty level down, electrons can drift into it. Charges are Bader's, from critic2, and count the hole's own. They're only a rough guide to a shift, since a hole makes its atom's basin swell, and the border between two atoms of one element moves easily. So a species' gain of Bader electrons overstates what the hole draws from the slab, most of all where its atom is bonded to the surface. A bond here is a distance within about 0.4 Å of the sum of two covalent radii.", "scale": "The calculation gives only differences, so each functional is made to match one measured line of each element, which no shift depends on: N 1s at 405.52 eV in NH3 gas (as given by Jana and Herbert, 2023); O 1s at 539.9 eV in H2O gas (as given by Ozaki et al., 2016); Zn 2p3/2 at 1021.8 eV from the Fermi level in zinc (as given by the X-Ray Data Booklet), with HSE06 made to match r²SCAN on ZnMe2 gas instead; Ga 2p3/2 at 1116.4 eV from the Fermi level in gallium (as given by the X-Ray Data Booklet), with HSE06 made to match r²SCAN on GaMe3 gas instead; In 3d5/2 at 443.9 eV from the Fermi level in indium (as given by the X-Ray Data Booklet), with HSE06 made to match r²SCAN on InMe3 gas instead. ", "known_errors": "Our lab check was on OH, water and small molecules on oxides, half of them on TiO₂. r²SCAN missed 14 measured shifts between two lines of one element in one sample by 0.30 eV on average, or 11% of their mean size (HSE06 by 0.31 eV and PBEsol by 0.29 eV), and by 1.1 at most, and had the right sign in 14 of the 14 of 0.2 eV or more. It missed 4 distances between lines of unlike elements by 0.34 eV on average, or 0.16% (HSE06 by 0.26 eV and PBEsol by 0.53 eV), and by 0.5 at most. That met our own marks. It had no case like this one, with such a species on this sort of substrate, so these values' errors may be larger. The scale of Zn, Ga and In is set in a metallic crystal, and carries over to other materials less well. On such scales r²SCAN's binding energies of gases were off from measurements by -0.1 to +0.1 eV for Sn, -1.2 to -0.3 eV for Ti, -1.1 to -0.3 eV for Cr, +0.3 to +0.4 eV for Fe and +0.2 to +0.9 eV for Co (at most 0.3%), and no other element was tested. A distance between such a line and another element's has that error too, and shifts between like compounds should be surer. On the molecules by which we chose the PAW files, r²SCAN's shifts differed on average from those of all-electron PySCF, whose whole core relaxes, by 0.04 eV for N (1%; 8 molecules; 0.02 eV in the final-state part alone), 0.03 eV for O (2%; 8 molecules; 0.05 eV in the final-state part alone), 0.14 eV for Zn (6%; 3 molecules; 0.29 eV in the final-state part alone), 0.04 eV for Ga (2%; 4 molecules; 0.29 eV in the final-state part alone) and 0.04 eV for In (2%; 3 molecules; 0.08 eV in the final-state part alone). In tests on a few insulators and semiconductors, a line moved by 0.03 eV on average and 0.16 at most with the holes twice as far apart, at the same coverage (21 holes, in PBEsol); by 0.03 eV on average and 0.10 at most with a thicker slab (9 holes, in PBEsol); by 0.01 eV on average and 0.08 at most with a finer k-mesh (15 holes, in PBEsol); by 0.03 eV on average and 0.13 at most with a cutoff of 600 eV and exact projectors (9 holes, in r²SCAN). Between our thin slabs of one compound, the distance of the substrate's own lines from each other varies by up to about 0.4 eV (0.7 in SrTiO₃). No shift of a surface species from a free molecule was checked against measurements, and such a one also has the error of the face's vacuum level. The lines are for this coverage, and include the field of the species in the other cells. In three PBEsol tests outside metals, a quarter of the coverage moved a line by 0.14 to 0.37 eV, or 14 to 27% of the species' change to the vacuum level. A line also depends on its structure: bonds 0.02 Å shorter moved one molecule's Hf 4f by 0.22 eV.", "substrate": {"about": "Its own lines are of a hole on one atom near the clean slab's middle, which is only 5 Å under its outermost atoms, moved by their initial-state shifts to the mean of that element's atoms there.", "binding_energy_eV": {"In 3d5/2": {"r²SCAN": 450.38, "HSE06": 450.5, "PBEsol": 450.19}, "Ga 2p3/2": {"r²SCAN": 1123.01, "HSE06": 1123.15, "PBEsol": 1122.76}, "Zn 2p3/2": {"r²SCAN": 1027.16, "HSE06": 1027.3, "PBEsol": 1027.0}, "O 1s": {"r²SCAN": 536.04, "HSE06": 536.05, "PBEsol": 536.09}}, "standard_deviation_of_those_atoms'_levels_in_r²SCAN_eV": {"In": 0.25, "Ga": 0.2, "Zn": 0.23, "O": 0.27}, "electronic_permittivity_in_the_slab's_middle_in_r²SCAN": 4.2, "change_of_the_vacuum_level_from_the_clean_face's_in_r²SCAN_eV": -0.52}, "lines": [{"line": "N 1s", "atom": "N1", "which_is": "N in N2O, bonded to N, and to Zn of the surface", "atoms_like_it_with_itself": 1, "bond_lengths_ang": {"N": [1.13], "surface Zn": [2.17]}, "height_over_the_clean_face's_outermost_heavy_atom_ang": 0.3, "rerun": "So r²SCAN and HSE06 were run again from r²SCAN's own ground state, which stops sooner, with less of that transfer, and those are the values here. Where a transfer is real, the first value may be the better one. PBEsol's correction for the images takes the new dipole too. At first r²SCAN gave 407.93 eV.", "doubt": "Its energy was slow to settle, probably as electrons drifted into a level that the hole pulls down. So every functional's value may include some or all of that transfer, and a measured line may be split, or lie higher. ", "binding_energy_eV": {"r²SCAN": 408.21, "HSE06": 408.53, "PBEsol": 407.97}, "shifts": [{"from": "free N2O's N bonded to N", "eV": {"r²SCAN": -0.31, "HSE06": -0.2, "PBEsol": -0.5}, "initial-state_part_in_r²SCAN_eV": 1.78, "final-state_part_in_r²SCAN_eV": -2.09}], "in_r²SCAN": {"bader_charge_without_and_with_the_hole_e": [0.25, -0.35], "species'_gain_of_bader_electrons_with_the_hole": 0.41, "correction_for_the_hole's_images_already_included_eV": 2.87}}, {"line": "O 1s", "atom": "O2", "which_is": "O in N2O, bonded to N", "atoms_like_it_with_itself": 1, "bond_lengths_ang": {"N": [1.16]}, "height_over_the_clean_face's_outermost_heavy_atom_ang": 2.2, "doubt": "Its energy was slow to settle, probably as electrons drifted into a level that the hole pulls down. So every functional's value may include some or all of that transfer, and a measured line may be split, or lie higher. ", "binding_energy_eV": {"r²SCAN": 541.56, "HSE06": 541.73, "PBEsol": 541.41}, "shifts": [{"from": "the substrate's own line", "eV": {"r²SCAN": 5.52, "HSE06": 5.68, "PBEsol": 5.33}, "initial-state_part_in_r²SCAN_eV": 4.05, "final-state_part_in_r²SCAN_eV": 1.47}, {"from": "free N2O's O bonded to N", "eV": {"r²SCAN": -0.25, "HSE06": 0.04, "PBEsol": -0.41}, "initial-state_part_in_r²SCAN_eV": 1.8, "final-state_part_in_r²SCAN_eV": -2.05}], "in_r²SCAN": {"bader_charge_without_and_with_the_hole_e": [-0.27, -0.21], "species'_gain_of_bader_electrons_with_the_hole": 0.34, "correction_for_the_hole's_images_already_included_eV": 2.89}}, {"line": "N 1s", "atom": "N3", "which_is": "N in N2O, bonded to N and O", "atoms_like_it_with_itself": 1, "bond_lengths_ang": {"N": [1.13], "O": [1.16]}, "height_over_the_clean_face's_outermost_heavy_atom_ang": 1.2, "binding_energy_eV": {"r²SCAN": null, "HSE06": null, "PBEsol": null}}, {"line": "Zn 2p3/2", "atom": "Zn4", "which_is": "surface Zn bonded to 3 O, and to N of the species", "atoms_like_it_with_itself": 1, "bond_lengths_ang": {"O": [1.88, 1.93, 1.98], "species N": [2.17]}, "height_over_the_clean_face's_outermost_heavy_atom_ang": -1.7, "binding_energy_eV": {"r²SCAN": 1027.85, "HSE06": 1028.01, "PBEsol": 1027.69}, "shifts": [{"from": "the substrate's own line", "eV": {"r²SCAN": 0.69, "HSE06": 0.72, "PBEsol": 0.69}, "initial-state_part_in_r²SCAN_eV": 0.6, "final-state_part_in_r²SCAN_eV": 0.09}], "in_r²SCAN": {"bader_charge_without_and_with_the_hole_e": [1.31, 1.91], "correction_for_the_hole's_images_already_included_eV": 2.58}}], "agreement_of_the_functionals": {"shifts_whose_sign_they_agree_on": 3, "shifts_whose_sign_they_disagree_on": 0, "other_shifts_within_0.1_eV_of_zero_in_one_or_more": 1, "their_mean_span": "0.28 eV, or 17% of the shifts' mean size"}, "clean_face's_top_atoms'_binding_energies_in_r²SCAN_eV": ["Zn bonded to 3 O, 3.0 Å deep: 1027.48", "Zn bonded to 3 O, 1.9 Å deep: 1028.13", "O bonded to Ga and In, 0.0 Å deep: 535.19", "O bonded to 2 Ga and Zn, 3.1 Å deep: 536.43", "O bonded to Zn and 2 Ga, 0.9 Å deep: 537.14", "O bonded to Ga, Zn and In, 2.0 Å deep: 536.06", "O bonded to Ga, Zn and In, 2.1 Å deep: 536.50", "O bonded to 3 Ga, 2.8 Å deep: 535.98", "O bonded to 3 Ga, 1.5 Å deep: 537.15", "O bonded to 2 Ga, 0.4 Å deep: 535.70"], "structure": {"about": "In Å, with z along the outward normal. The atoms with lines are numbered, and the rest of the species and the slab's nearest atoms follow.", "cell_ang": [[10.829, 0.0, 0.0], [0.318, 10.751, 0.0], [0.0, 0.0, 24.0]], "atoms": ["N1 0.00 0.00 0.00", "O2 -1.09 -0.82 1.84", "N3 -0.55 -0.41 0.90", "Zn4 -0.16 0.65 -2.06", "O 0.17 2.49 -2.30", "O -2.04 0.43 -2.45", "O 1.16 -0.62 -2.82", "O -2.07 -2.30 -0.67", "Ga -2.48 -1.32 -2.16", "Ga 0.69 -0.94 -4.60", "In 1.45 2.58 -4.04", "O 0.78 0.84 -5.15", "O -1.18 -2.40 -3.12", "Ga -0.93 3.94 -2.64", "Zn 3.19 0.20 -2.67", "In -2.80 1.72 -3.99", "O 2.99 2.05 -2.64", "Zn 2.12 -2.15 -1.88"]}, "run_times": ["the ground state of a slab in VASP, in PBEsol and then r²SCAN and then HSE06, with its answer to a field (96 atoms): 1,561 s on 16 vCPUs (AMD EPYC).", "a core hole of a slab in VASP, in PBEsol and then r²SCAN and then HSE06, 4 runs (96 atoms): 1,126 to 1,757 s each on 16 vCPUs (AMD EPYC, Intel Xeon).", "a core hole of a slab in VASP, in r²SCAN and then HSE06 (96 atoms): 1,795 s on 16 vCPUs (AMD EPYC)."]}